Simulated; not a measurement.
{"formula": "Na2CdSnSe2S2", "space_group": "C2", "property": "relaxed structure and formation energy", "method": {"name": "r²SCAN+rVV10", "program": "dft"}, "notes": ["A learned potential took the relaxation's first steps, and DFT finished it. No distortion of lower symmetry was looked for, except any that an order of spins or orbitals brings, so the crystal may be unstable against one.", "The values with spin–orbit coupling rest on a further run, with no atom moved. All the others leave it out.", "The hull is built from a list of measured and predicted phases of these elements, in the same method. Most of those were relaxed by a learned potential and then loosely by DFT, which in a few left the potential's cell as it was.", "A label such as Na1 counts that element's sites, in the structure's order.", "Our list of phases has no other structure of this formula, so none was compared.", "The gap in r²SCAN+rVV10 is typically 20 to 30% too narrow, by our tests."], "caution": "Some of these results are doubtful; see the notes after them.", "values": {"formation_energy_eV_per_atom": -0.91, "energy_above_hull_meV_per_atom": 36, "cohesive_energy_eV_per_atom": 3.24, "band_gap_eV": 1.87, "gap_is_direct": false, "least_direct_gap_eV": 1.95, "density_g_per_cm3": 4.26, "volume_Å3_per_atom": 24.34, "magnetic_order": "none", "formation_energy_with_spin_orbit_eV_per_atom": -0.908, "band_gap_with_spin_orbit_eV": 1.85, "least_direct_gap_with_spin_orbit_eV": 1.89, "dimensions_of_bonding": 3, "is_polar": true, "nearest_neighbours_Å": {"Sn–S": 2.41, "Sn–Se": 2.53, "Cd–S": 2.55, "Na–S": 2.8}, "neighbours": {"Na1": "2 S at 2.80 Å and 4 Se (2 at 2.95 and 2 at 3.13 Å) [NaS₂Se₄ octahedron, angles 83 to 100°]", "Na2": "4 S (2 at 2.97 and 2 at 3.13 Å) and 2 Se at 3.01 Å [NaS₄Se₂ octahedron, angles 78 to 104°]", "Cd": "2 S at 2.55 Å and 4 Se (2 at 2.75 and 2 at 3.37 Å) [CdS₂Se₄ octahedron, uneven bonds, angles 78 to 105°]", "Sn": "2 S at 2.41 Å and 2 Se at 2.53 Å [SnS₂Se₂, with angles of 100, 105, 109 and 137°]", "Se": "1 Sn at 2.53 Å, 2 Cd at 2.75 and 3.37 Å and 3 Na (1 at 2.95, 1 at 3.01 and 1 at 3.13 Å)", "S": "1 Sn at 2.41 Å, 1 Cd at 2.55 Å and 3 Na (1 at 2.80, 1 at 2.97 and 1 at 3.13 Å)"}, "shortest_distances_of_other_pairs_Å": {"Na–Sn": 3.68, "Cd–Sn": 3.78, "Na–Na": 3.81, "Na–Cd": 3.91}, "lowest_mixture_of_other_formulas": [{"formula": "Na2SnS3", "space_group": "C2/c", "share_of_atoms": 0.5, "formation_energy_eV_per_atom": -1.053, "structure_is_by_analogy": true}, {"formula": "CdSe", "space_group": "P6_3mc", "share_of_atoms": 0.25, "formation_energy_eV_per_atom": -0.726, "structure_is_from": "the Materials Project"}, {"formula": "Na2SnSe3", "space_group": "C2/c", "share_of_atoms": 0.25, "formation_energy_eV_per_atom": -0.949, "structure_is_by_analogy": true}], "energy_above_that_mixture_meV_per_atom": 36}, "structure": {"cell": {"a": 8.582, "b": 8.531, "c": 6.788, "beta": 128.41}, "sites": [["Na", "2a", 0, 0, 0], ["Na", "2b", 0, 0.2027, 0.5], ["Cd", "2a", 0, 0.458, 0], ["Sn", "2b", 0, 0.6536, 0.5], ["Se", "4c", 0.2189, 0.7623, 0.9426], ["S", "4c", 0.2161, 0.4888, 0.4759]], "relaxed_in": "r²SCAN+rVV10", "before_relaxation": {"source": "a calculated one from the Open Quantum Materials Database", "space_group": "C2", "cell": {"a": 9.397, "b": 10.413, "c": 6.635, "beta": 134.2}, "sites": [["Na", "2a", 0, 0, 0], ["Na", "2b", 0, 0.2154, 0.5], ["Cd", "2a", 0, 0.4888, 0], ["Sn", "2b", 0, 0.729, 0.5], ["Se", "4c", 0.2382, 0.8558, 0.9599], ["S", "4c", 0.2059, 0.6057, 0.4724]]}}, "notes_on_the_results": {"notes": ["The crystal's relaxation moved far from the starting structure.", "Through its 4 Se and 2 S, Na1 shares edges with 4 Na, 4 Cd and 2 Sn, and corners with 4 Na (Na–Se–Na 168°), 2 Cd and 2 Sn. Through its 2 Se and 4 S, Na2 shares edges with 4 Na, 4 Cd and 1 Sn, and corners with 4 Na (Na–S–Na 166°) and 4 Sn. Through its 4 Se and 2 S, Cd shares edges with 8 Na and 2 Sn, and corners with 2 Na, 4 Cd (Cd–Se–Cd 162°) and 2 Sn. Through its 2 Se and 2 S, Sn shares edges with 3 Na and 2 Cd, and corners with 6 Na and 2 Cd.", "The formation energy is relative to bcc Na, hcp Cd, grey Sn, trigonal Se and orthorhombic S₈.", "No moments survive from a start with parallel spins.", "The band gap is indirect, from the zone-boundary point k = (0, 1, 0) to Γ. The least direct gap lies at Γ. Here k is in the reciprocal axes of the conventional cell."], "on_the_method": {"known_error": "On compounds with a large volume per atom in our tests, it missed measured formation enthalpies by 0.06 eV per atom and volumes by 1.7% on average. Its competing phases and elements may have used any of our builds. Put on one zero, their energies agreed within 0.13 meV per atom in nine of ten, but about one magnetic run in fifty ended in another state."}}, "run_times": {"relaxation_and_ground_state": ["The learned potential PET-MAD, first guess at the structure, which DFT may not use (8 atoms): 13 s on 4 vCPUs (AMD EPYC).", "r²SCAN+rVV10 single point, 3 runs (8 atoms): from 14 s (32 k-points) to 32 s (200 k-points) on 4 vCPUs (Intel Xeon), summing to 69 s.", "r²SCAN+rVV10 relaxation (8 atoms, 48 k-points, 13 steps): 61 s on 4 vCPUs (Intel Xeon).", "r²SCAN+rVV10 relaxation (8 atoms, 60 k-points, 2 steps): 6 s on 16 vCPUs (AMD EPYC).", "r²SCAN+rVV10 single point with band energies, 2 runs (8 atoms, 60 k-points): 23 s (bands at 15 k-points) and 38 s (bands at 79 k-points) on 4 vCPUs (Intel Xeon).", "r²SCAN+rVV10+SOC single point with band energies (8 atoms, 32 k-points, bands at 10 k-points): 7 s on 16 vCPUs (AMD EPYC).", "Together these used 17 vCPU-minutes."]}}